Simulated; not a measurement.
{"formula": "CuMoF6", "space_group": "I4/mmm", "property": "band gap", "method": {"name": "HSE06, without phonons or spin–orbit coupling", "program": "dft", "known_error": "In our tests on 44 magnetic insulators of 3d metals, HSE06 missed the measured gap, mostly an edge of absorption, by 0.7 eV on average, and was usually too wide."}, "notes": ["The least direct gap is taken within one spin.", "An atomic sphere holds only a third to three quarters of a 4d or 5d ion's spin.", "Coordinates of k are in the reciprocal axes of the conventional cell.", "The remaining notes are on the crystal's structure and ground state.", "The gap in r²SCAN+U may be too narrow, but a U on Mo or W can also open a gap in a crystal that is really a metal.", "r²SCAN+U can choose the wrong magnetic order, or give one to a crystal that really has none.", "With a U, an order of the d orbitals can distort a crystal far more than it really does."], "caution": "The crystal's structure or ground state is in some doubt; see the notes after the results.", "values": {"band_gap_eV": 2.12, "gap_type": "between opposite spins", "valence_top_at": "zone-boundary point k = (0.5, 0.5, 0)", "conduction_bottom_at": "Γ", "least_direct_gap_eV": 2.38, "least_direct_gap_at": "zone-boundary point k = (0, 0, 1)", "sizes_of_the_largest_moments_within_atomic_spheres_μB": {"Mo": 1.11, "Cu": 0.85}}, "structure": {"cell": {"a": 5.673, "c": 7.774}, "sites": [["Cu", "2a", 0, 0, 0], ["Mo", "2b", 0, 0, 0.5], ["F", "4e", 0, 0, 0.2394], ["F", "8h", 0.2589, 0.2589, 0]], "relaxed_in": "r²SCAN+U (U = 2.7 eV on Mo)", "starting_structure": "a calculated one from the Open Quantum Materials Database"}, "ground_state": {"method": "r²SCAN+U", "program": "dft", "energy_above_hull_meV_per_atom": 38, "band_gap_eV": 0.67, "magnetic_order": "ferromagnetic"}, "notes_on_the_results": {"notes": ["The valence top is in the majority spin, and the conduction bottom in the other.", "The remaining notes are on the crystal's structure and ground state.", "The crystal's relaxation began in space group Fm-3m with 8 atoms in the primitive cell, and didn't keep that symmetry.", "The crystal lies 38 meV per atom above another structure of this formula, one from the Materials Project in space group P-1."]}, "run_times": {"this_property": ["HSE06 single point with band energies (8 atoms, 75 k-points, bands at 5 k-points, spin-polarised): 18 s on 16 vCPUs (AMD EPYC)."]}}